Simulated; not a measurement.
{"title": "As in place of Si, by its depth in Si(001)-2×1, with its top layer of Sb", "sort": "surface segregation", "process": "epitaxy on Si from the vapour, or its doping, pretreatment or contamination", "equation": "As (deep) + Si (shallow) → As (shallow) + Si (deep)", "surface": "Si(001)-2×1, with its top layer of Sb: rows of dimers, eight to a cell. It is clean.", "series": [{"series": "surface segregation, as the top layers change (dopant: As; crystal: Si; face: (001)-2×1; cover: none)", "what_changes": "the top layers", "here": "with its top layer of Sb, where the dopant replaces only Si, whose outermost layer is the buried second one"}, {"series": "surface segregation, as the dopant changes (crystal: Si; face: (001)-2×1; cover: none; top layers: with its top layer of Sb; where the dopant replaces only Si, whose outermost layer is the buried second one)", "what_changes": "the dopant", "here": "As"}], "method": {"slab": "The slab has 14 atomic layers, and was built at the bulk's r²SCAN+rVV10 lattice constants. Its lowest two layers are held, as is the underside's ending of H. The top's reconstruction and cover were chosen, and weren't tested against others. The dopant was relaxed from the lattice's sites. No other form, such as an interstitial, was searched for. For this record DFT relaxed all but the 64 held atoms of the slab's 256 (Si₂₀₇Sb₁₆AsH₃₂), in a periodic cell of 15.37 by 15.37 Å at 90° (2.36 nm²) that is 32.5 Å high.", "dft": "Plane-wave PAW DFT in our DFT code, with a cutoff of 510 eV (around which the plane waves fade out), the single k-point (0.25, 0.25), Gaussian smearing of 0.02 eV and a dipole correction. Structures were converged on r²SCAN+rVV10's own forces, to 0.03 eV/Å unless a doubt says otherwise, by our optimiser, in which a learned potential only chooses the next point. Each energy is then a single point with a search for lower electronic states, magnetic ones included. The values in HSE06-D3(BJ), rev-vdW-DF2 and RPBE are such single points on r²SCAN+rVV10's structures, and not those methods' own minima or saddles. RPBE has no dispersion term, so can put a state that dispersion binds, as it does a large adsorbed molecule, far too high.", "search": "Each slab was relaxed by DFT from the built lattice, with no search for rebuilt forms, so a lower form may exist.", "warnings": "The optimiser's points go through the program's interface for dynamics, which can warn of a trajectory's energy whenever the search jumps to an unrelated structure. A real change of electronic state at a given structure shows against its single point, and is then listed as a doubt."}, "known_errors": ["This sort of step missed our check against measurements. Against 6 measured segregation enthalpies on Si(001) and Ge(001), r²SCAN+rVV10 was off by 0.29 eV on average (53% of their mean size), and too low in 4. On the same structures the error was 0.30 eV (53%) in HSE06-D3(BJ), 0.26 eV (47%) in rev-vdW-DF2, 0.28 eV (51%) in RPBE. Of 9 differences over 0.3 eV between those cases, r²SCAN+rVV10 had the right sign in 8, and was off by 0.39 eV (72%) on average. The references are all one laboratory's, from growth that may not have reached equilibrium, and no compound was checked.", "On our structures, mostly of non-metals, VASP's single points repeated 133 of r²SCAN+rVV10's barriers to 0.008 eV on average (1% of their mean size), and 159 reaction energies to 0.012 eV (1%). A finer k-mesh moved such values by under 0.01 eV on average (under 1%), and by 0.17 eV at most.", "Segregation energies can depend more on the k-mesh than that average, where the dopant gives a carrier. A dopant can also give its carrier to the surface's own states, and its energy then needn't have levelled off by the deep reference's layer.", "Energies are electronic ones, extrapolated to no smearing, with no zero-point, thermal or entropy terms and no spin–orbit coupling. They hold for this slab and coverage, and the slab's size wasn't varied for this case."], "doubts": ["Some of these results are doubtful; see the notes after them."], "values": [{"quantity": "segregation energy to the second atomic layer", "definition": "The neutral slab's energy with the As atom there, less that with it in the ninth atomic layer, so it's negative where the shallower site is favoured. There is one As atom to 236 Å² of the face, so neither state is the dilute bulk's.", "eV": {"r²SCAN+rVV10": -0.04, "HSE06-D3(BJ)": -0.04, "rev-vdW-DF2": -0.09, "RPBE": -0.11}, "agreement": "The slab's 3 methods with dispersion agree on the sign, and span 0.05 eV. RPBE, without dispersion, has the same sign as r²SCAN+rVV10."}, {"quantity": "segregation energy to the third atomic layer (between the dimer rows)", "definition": "As for the value before, at this site.", "eV": {"r²SCAN+rVV10": 0.13, "HSE06-D3(BJ)": 0.14, "rev-vdW-DF2": 0.09, "RPBE": 0.09}, "agreement": "The slab's 3 methods with dispersion agree on the sign, and span 0.05 eV, or 38% of r²SCAN+rVV10's value. RPBE, without dispersion, has the same sign as r²SCAN+rVV10."}, {"quantity": "segregation energy to the third atomic layer (under a dimer row)", "definition": "As for the value before, at this site.", "eV": {"r²SCAN+rVV10": 0.02, "HSE06-D3(BJ)": 0.04, "rev-vdW-DF2": 0.02, "RPBE": 0.02}, "agreement": "The slab's 3 methods with dispersion agree on the sign, and span 0.02 eV."}, {"quantity": "segregation energy to the fourth atomic layer (between the dimer rows)", "definition": "As for the value before, at this site.", "eV": {"r²SCAN+rVV10": 0.08, "HSE06-D3(BJ)": 0.09, "rev-vdW-DF2": 0.07, "RPBE": 0.07}, "agreement": "The slab's 3 methods with dispersion agree on the sign, and span 0.02 eV. RPBE, without dispersion, has the same sign as r²SCAN+rVV10."}, {"quantity": "segregation energy to the fourth atomic layer (under a dimer row)", "definition": "As for the value before, at this site.", "eV": {"r²SCAN+rVV10": 0.0, "HSE06-D3(BJ)": 0.0, "rev-vdW-DF2": 0.0, "RPBE": 0.0}, "agreement": "The slab's 3 methods with dispersion span 0.00 eV."}, {"quantity": "segregation energy to the sixth atomic layer", "definition": "As for the value before, at this site.", "eV": {"r²SCAN+rVV10": -0.01, "HSE06-D3(BJ)": -0.01, "rev-vdW-DF2": -0.01, "RPBE": -0.01}, "agreement": "The slab's 3 methods with dispersion agree on the sign, and span 0.00 eV."}], "notes": ["HSE06-D3(BJ)'s values are less sure, since the program warned of the state “As in the third atomic layer (between the dimer rows)”, the state “As in the third atomic layer (under a dimer row)”, the state “As in the fourth atomic layer (between the dimer rows)”, the state “As in the fourth atomic layer (under a dimer row)”, the state “As in the sixth atomic layer” and the state “As in the ninth atomic layer” (gap may close).", "In HSE06-D3(BJ) the atoms' moments differ much from r²SCAN+rVV10's in the state “As in the third atomic layer (under a dimer row)” and the state “As in the fourth atomic layer (under a dimer row)”."], "states": {"about": "All of these are r²SCAN+rVV10's, unless a key names another method. An atom's number is its place in the cell, and a bonded neighbour is any atom within about 1.3 times the sum of the covalent radii, which at a saddle can be a mere contact. Bader's charges are left out where their basins were doubtful, and on a slab with covalent bonds between like atoms, where their signs can mislead. Löwdin's are on another scale, and are too positive by the electrons that their orbitals miss, as their mean shows. Atoms' moments are Hirshfeld's. A slab's gap and edges are those of the whole thin slab at its k-points, surface states and underside included, so they aren't the material's own. Those points omit Γ, so they can overstate even the slab's gap, and serve only to compare states. The dipole is the whole cell's, and is positive where its positive end is on top.", "each": [{"state": "As in the second atomic layer", "formula": "Si₂₀₇Sb₁₆AsH₃₂", "forms_relaxed_by_dft": 4, "bonded_neighbours_Å": {"As23": "Si39 2.39, Si38 2.49, Sb11 2.68, Sb7 2.70"}, "loewdin_charges_e": {"As23": -0.06, "mean of all atoms": 0.04}, "moments_muB": {"cell": 1.0, "Sb7": 0.14, "Sb11": 0.12, "Si38": 0.12}, "gap_eV": {"r²SCAN+rVV10": 0.2, "HSE06-D3(BJ)": 0.35}, "band_edges_from_the_vacuum_eV": {"r²SCAN+rVV10": {"highest_filled": -4.15, "lowest_empty": -3.95}, "HSE06-D3(BJ)": {"highest_filled": -4.11, "lowest_empty": -3.76}}, "dipole_e_Å": -0.1, "positions_Å": "Sb7 8.28 3.79 25.06; Sb11 8.27 7.73 25.05; As23 7.75 5.76 23.30; Si38 5.68 5.77 21.92; Si39 9.63 5.76 21.82"}, {"state": "As in the third atomic layer (between the dimer rows)", "formula": "Si₂₀₇Sb₁₆AsH₃₂", "forms_relaxed_by_dft": 2, "bonded_neighbours_Å": {"As38": "Si54 2.45, Si58 2.45, Si22 2.45, Si23 2.46"}, "loewdin_charges_e": {"As38": 0.02, "mean of all atoms": 0.04}, "moments_muB": {"cell": 1.0}, "gap_eV": {"r²SCAN+rVV10": 0.1, "HSE06-D3(BJ)": 0.2}, "band_edges_from_the_vacuum_eV": {"HSE06-D3(BJ)": {"highest_filled": -3.98, "lowest_empty": -3.78}}, "dipole_e_Å": -0.14, "positions_Å": "Si22 3.68 5.77 23.31; Si23 7.86 5.76 23.31; As38 5.77 5.77 22.02; Si54 5.77 3.78 20.59; Si58 5.76 7.75 20.59"}, {"state": "As in the third atomic layer (under a dimer row)", "formula": "Si₂₀₇Sb₁₆AsH₃₂", "forms_relaxed_by_dft": 2, "bonded_neighbours_Å": {"As39": "Si23 2.39, Si24 2.39, Si59 2.40, Si55 2.40"}, "loewdin_charges_e": {"As39": 0.04, "mean of all atoms": 0.04}, "gap_eV": {"r²SCAN+rVV10": 0.0, "HSE06-D3(BJ)": 0.08}, "dipole_e_Å": 0.15, "positions_Å": "Si23 7.76 5.77 23.30; Si24 11.46 5.76 23.29; As39 9.61 5.77 21.78; Si55 9.61 3.79 20.43; Si59 9.61 7.74 20.43"}, {"state": "As in the fourth atomic layer (between the dimer rows)", "formula": "Si₂₀₇Sb₁₆AsH₃₂", "forms_relaxed_by_dft": 2, "bonded_neighbours_Å": {"As58": "Si75 2.45, Si74 2.45, Si42 2.45, Si38 2.45"}, "loewdin_charges_e": {"As58": 0.01, "mean of all atoms": 0.04}, "moments_muB": {"cell": 0.89}, "gap_eV": {"r²SCAN+rVV10": 0.04, "HSE06-D3(BJ)": 0.12}, "band_edges_from_the_vacuum_eV": {"HSE06-D3(BJ)": {"highest_filled": -3.81, "lowest_empty": -3.69}}, "dipole_e_Å": 0.01, "positions_Å": "Si38 5.77 5.71 22.09; Si42 5.76 9.67 22.09; As58 5.77 7.69 20.64; Si74 3.82 7.70 19.15; Si75 7.71 7.68 19.15"}, {"state": "As in the fourth atomic layer (under a dimer row)", "formula": "Si₂₀₇Sb₁₆AsH₃₂", "forms_relaxed_by_dft": 2, "bonded_neighbours_Å": {"As59": "Si43 2.40, Si39 2.40, Si76 2.41, Si75 2.41"}, "loewdin_charges_e": {"As59": 0.04, "mean of all atoms": 0.04}, "gap_eV": {"r²SCAN+rVV10": 0.0, "HSE06-D3(BJ)": 0.08}, "dipole_e_Å": 0.11, "positions_Å": "Si39 9.61 5.71 21.85; Si43 9.60 9.66 21.85; As59 9.61 7.69 20.48; Si75 7.59 7.69 19.17; Si76 11.63 7.68 19.17"}, {"state": "As in the sixth atomic layer", "formula": "Si₂₀₇Sb₁₆AsH₃₂", "forms_relaxed_by_dft": 2, "bonded_neighbours_Å": {"As87": "Si102 2.42, Si71 2.43, Si75 2.43, Si103 2.44"}, "loewdin_charges_e": {"As87": 0.01, "mean of all atoms": 0.04}, "moments_muB": {"cell": 0.91}, "gap_eV": {"r²SCAN+rVV10": 0.05, "HSE06-D3(BJ)": 0.13}, "band_edges_from_the_vacuum_eV": {"HSE06-D3(BJ)": {"highest_filled": -3.92, "lowest_empty": -3.79}}, "dipole_e_Å": -0.14, "positions_Å": "Si71 7.65 3.79 19.25; Si75 7.64 7.75 19.25; As87 7.66 5.77 17.84; Si102 5.71 5.77 16.42; Si103 9.67 5.76 16.46"}, {"state": "As in the ninth atomic layer", "formula": "Si₂₀₇Sb₁₆AsH₃₂", "forms_relaxed_by_dft": 2, "bonded_neighbours_Å": {"As139": "Si122 2.42, Si151 2.43, Si155 2.43, Si123 2.44"}, "loewdin_charges_e": {"As139": 0.02, "mean of all atoms": 0.04}, "moments_muB": {"cell": 0.84}, "gap_eV": {"r²SCAN+rVV10": 0.04, "HSE06-D3(BJ)": 0.12}, "band_edges_from_the_vacuum_eV": {"HSE06-D3(BJ)": {"highest_filled": -3.96, "lowest_empty": -3.84}}, "dipole_e_Å": -0.28, "positions_Å": "Si122 5.71 7.69 15.15; Si123 9.67 7.68 15.19; As139 7.70 7.69 13.77; Si151 7.70 5.71 12.36; Si155 7.69 9.67 12.36"}]}, "notes_on_the_results": {"doubts": ["As DFT relaxed the state “As in the third atomic layer (under a dimer row)”, Sb8–As39 and Sb11–As39 parted."]}, "run_times": ["a run of our DFT code that needed more memory, 11 runs (256 atoms): 555 to 1,299 s each on 16 vCPUs (AMD EPYC, Intel Xeon).", "r²SCAN+rVV10 relaxation in our DFT code, with the learned potential PET-MAD choosing the steps, 11 runs (256 atoms): 462 to 1,730 s each on 32 vCPUs (AMD EPYC, Intel Xeon).", "r²SCAN+rVV10 single point in our DFT code, with a search for lower electronic states, 16 runs (256 atoms): 442 to 1,273 s each on 16 vCPUs (AMD EPYC, Intel Xeon).", "r²SCAN+rVV10 relaxation in our DFT code, with the learned potential PET-MAD choosing the steps, 5 runs (256 atoms): 1,005 to 1,389 s each on 16 vCPUs (AMD EPYC).", "rev-vdW-DF2 single point in our DFT code, with a search for lower electronic states, 7 runs (256 atoms): 125 to 714 s each on 16 vCPUs (AMD EPYC).", "RPBE single point in our DFT code, with a search for lower electronic states, 7 runs (256 atoms): 140 to 470 s each on 16 vCPUs (AMD EPYC).", "HSE06-D3(BJ) single point in our DFT code, with a search for lower electronic states, 7 runs (256 atoms): 35 to 39 s each on one H200."]}